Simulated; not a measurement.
{"formula": "BaSm2S4", "space_group": "Pnma", "property": "Bader charges", "method": {"name": "r²SCAN+rVV10, with Bader's analysis of the density", "program": "our DFT code", "known_error": "In our tests on ten compounds of lanthanides with 4f in the core, our DFT code's charge on the lanthanide was 0.03 to 0.08 e higher than VASP's, and no other element's differed by more."}, "notes": ["A Bader charge is not an oxidation state: in a salt it's usually smaller, and in an alloy it also counts how the atoms share the space.", "Our own script averages the atoms' charges, and gives any maximum of the density on a bond between two like atoms of a non-metal or metalloid to those atoms.", "The remaining notes are on the crystal's structure and ground state.", "Sm is calculated as trivalent, with its 4f electrons held in the core, so their moment and levels are left out. Its PAW file is pslibrary's, regenerated with an added f projector that was set by agreement with VASP.", "Sm's empty 4f level may really lie below the conduction band, and narrow the gap.", "The gap in r²SCAN+rVV10 is usually too narrow, unless a real 4f level lies inside it."], "structure": {"cell": {"a": 12.246, "b": 4.12, "c": 14.716}, "sites": [["Ba", "4c", 0.2463, 0.25, 0.1596], ["Sm", "4c", 0.0766, 0.25, 0.3932], ["Sm", "4c", 0.0757, 0.25, 0.8961], ["S", "4c", 0.0778, 0.25, 0.5803], ["S", "4c", 0.2886, 0.25, 0.8278], ["S", "4c", 0.369, 0.25, 0.5211], ["S", "4c", 0.4835, 0.25, 0.2822]], "relaxed_in": "r²SCAN+rVV10", "starting_structure": "a measured one from the Crystallography Open Database"}, "values": {"mean_charges_e": {"Ba": 1.49, "Sm": 1.96, "S": -1.35}, "mean_basin_volumes_Å3": {"Ba": 26.0, "Sm": 17.9, "S": 31.0}}, "ground_state": {"method": "r²SCAN+rVV10", "program": "our DFT code", "energy_above_hull_meV_per_atom": 0, "magnetic_order_without_4f_moments": "none"}, "run_times": {"this_property": ["Our DFT code, r²SCAN+rVV10 single point with Bader charges (28 atoms, 81 k-points): 27 s on 16 vCPUs (AMD EPYC)."]}}